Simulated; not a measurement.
{"formula": "Sc5Ni4Al", "space_group": "P4/mmm", "property": "electric field gradients and quadrupole couplings", "method": {"name": "r²SCAN", "program": "our DFT code", "known_error": "In our tests on 74 crystals, 83 quadrupole couplings of various elements lay typically 10% from the measured ones, and within 25% four times in five, though small ones can be far off."}, "notes": ["The gradients are for atoms at rest. Vzz is the tensor's principal value of largest size. A coupling is the size of eQVzz/h, for the isotope's tabulated quadrupole moment Q (Stone, IAEA, INDC(NDS)-0833, 2021). A site's number counts its element's sites in the structure's order."], "caution": "Some of these results are doubtful; see the notes after them.", "structure": {"cell": {"a": 3.161, "c": 16.364}, "sites": [["Sc", "1a", 0, 0, 0], ["Sc", "2g", 0, 0, 0.1923], ["Sc", "2g", 0, 0, 0.3827], ["Ni", "2h", 0.5, 0.5, 0.0963], ["Ni", "2h", 0.5, 0.5, 0.2906], ["Al", "1d", 0.5, 0.5, 0.5]], "relaxed_in": "r²SCAN", "starting_structure": "a calculated one from the Alexandria database"}, "values": {"sites": {"Sc1": {"Vzz_1e21_V_per_m2": -0.28, "asymmetry": 0.0, "isotope": "45Sc", "quadrupole_coupling_size_MHz": 1.49, "highest_NQR_line_MHz": 0.319}, "Sc2": {"Vzz_1e21_V_per_m2": -0.36, "asymmetry": 0.0, "isotope": "45Sc", "quadrupole_coupling_size_MHz": 1.94, "highest_NQR_line_MHz": 0.415}, "Sc3": {"Vzz_1e21_V_per_m2": 0.55, "asymmetry": 0.0, "isotope": "45Sc", "quadrupole_coupling_size_MHz": 2.93, "highest_NQR_line_MHz": 0.628}, "Ni1": {"Vzz_1e21_V_per_m2": 0.03}, "Ni2": {"Vzz_1e21_V_per_m2": 0.08, "asymmetry": 0.0, "isotope": "61Ni", "quadrupole_coupling_size_MHz": 0.304, "highest_NQR_line_MHz": 0.152}, "Al": {"Vzz_1e21_V_per_m2": -0.97, "asymmetry": 0.0, "Vzz_axis": "along c", "isotope": "27Al", "quadrupole_coupling_size_MHz": 3.44, "highest_NQR_line_MHz": 1.03}}}, "ground_state": {"method": "r²SCAN", "program": "our DFT code", "energy_above_hull_meV_per_atom": 22, "magnetic_order": "none"}, "notes_on_the_results": {"notes": ["By Löwdin's projections, Al's p orbital along the axis of Vzz holds 1.00 electrons, and the two across it 0.83 each on average. These counts move charge from anions to cations, so they compare only between sites with like neighbours, and to about 0.03 electron. In our tests an imbalance of under 0.2 electron followed the gradient poorly.", "The gradient at Ni1 and Ni2 is less sure than the known error says. In our repeats of gradients over 0.3 × 10²¹ V/m² that passed our other checks, our DFT code's and VASP's sizes differed by over a quarter at 17 of 48 sites of Ni and 12 of 44 of Ir, against 4% of all others.", "At Sc1, Sc2, Sc3, Ni1 and Ni2, a coarser mesh of k-points may change the gradient by up to a quarter, or by 0.04 × 10²¹ V/m² where it is small.", "At Ni1 the asymmetry comes out as 0.00, and 61Ni's coupling and highest NQR line as 0.108 and 0.054 MHz. Only Vzz is given as a value, and it shows only that the gradient is near zero, since in a metal so small a one may be mostly the k-mesh's noise."]}, "run_times": {"this_property": ["Our DFT code, r²SCAN single point with electric field gradients (10 atoms, 2,400 k-points): 17 s on 16 vCPUs (AMD EPYC).", "Our DFT code, r²SCAN single point with electric field gradients (10 atoms, 1,176 k-points): 34 s on 4 vCPUs (AMD EPYC).", "Our DFT code, r²SCAN single point (10 atoms, 512 k-points): 28 s on 4 vCPUs (AMD EPYC).", "Together these used 8.7 vCPU-minutes."]}}